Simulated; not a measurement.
{"formula": "Sr4Al6O12(SO4)", "space_group": "I-43m", "property": "Seebeck coefficient against doping and temperature", "of": {"carriers": "holes"}, "method": {"name": "Boltzmann equation at a constant relaxation time, on r²SCAN's bands with spin–orbit coupling", "program": "The DFT code and BoltzTraP2 26.3.1", "known_error": "In our only tests with gaps over 1 eV in r²SCAN, on three oxides and TiCoSb, whose gaps reach 2.2 eV, it fell short of all 14 measured coefficients, typically by a third."}, "notes": ["BoltzTraP2 interpolated the bands from 26 k-points that symmetry leaves distinct, and misses further points near the edges by about 3 meV.", "Each mass is that of one parabolic band with as many holes and the same conductivity or Seebeck coefficient.", "While one sign of carrier conducts, the coefficient depends on how the relaxation time changes with energy, and not on its length. The second set of values has scattering in proportion to the density of states, which in doped crystals missed measurements by more, nearly always falling short, and sometimes had the wrong sign.", "The highest power factor is sought among the dopings of 10¹⁷ to 10²¹ per cm³ that give the coefficient the carriers' own sign, and leave the Fermi level within 0.5 eV of the gap.", "Doping only moves the Fermi level in the static crystal's bands, which is crude at 10²¹ per cm³. Phonon drag and polarons are left out, and whether the crystal can be so doped or so heated isn't calculated.", "The remaining notes are on the crystal's structure and ground state.", "The gap in r²SCAN is typically 20 to 30% too narrow, by our tests."], "caution": "The crystal's structure or ground state is in some doubt; see the notes after the results.", "values": {"net_doping_per_cm3": [1e+18, 1e+19, 1e+20, 1e+21], "seebeck_coefficient_microvolt_per_K": {"300 K": [579, 382, 194, 62], "600 K": [671, 473, 278, 102], "900 K": [723, 525, 328, 142]}, "seebeck_coefficient_with_scattering_by_density_of_states_microvolt_per_K": {"300 K": [520, 324, 142, 27], "600 K": [611, 413, 220, 49], "900 K": [666, 468, 271, 85]}, "conductivity_over_relaxation_time_1e18_per_ohm_m_s": {"300 K": [0.013, 0.13, 1.3, 11], "600 K": [0.011, 0.11, 1.1, 8.6], "900 K": [0.008, 0.08, 0.78, 6.2]}, "fermi_level_below_the_valence_band_top_eV": {"300 K": [-0.11, -0.05, 0.02, 0.16], "600 K": [-0.28, -0.16, -0.04, 0.13], "900 K": [-0.49, -0.31, -0.12, 0.08]}, "conductivity_mass_in_electron_masses": {"300 K": [2.1, 2.1, 2.2, 2.7], "600 K": [2.6, 2.6, 2.6, 3.3], "900 K": [3.5, 3.5, 3.6, 4.5]}, "seebeck_mass_in_electron_masses": {"300 K": [1.9, 1.9, 2.0, 2.1], "600 K": [2.0, 2.0, 2.0, 1.8], "900 K": [2.0, 2.0, 2.0, 1.9]}, "highest_power_factor_over_relaxation_time_1e10_W_per_m_K2_s": {"300 K": 5.3, "600 K": 11, "900 K": 14}, "doping_at_that_power_factor_per_cm3": {"300 K": 3e+20, "600 K": 4e+20, "900 K": 6e+20}, "seebeck_coefficient_at_that_power_factor_microvolt_per_K": {"300 K": 129, "600 K": 168, "900 K": 183}, "gap_of_these_bands_eV": 4.62}, "structure": {"cell": {"a": 9.494}, "sites": [["Sr", "8c", 0.2374, 0.2374, 0.2374], ["Al", "12d", 0.25, 0.5, 0], ["S", "2a", 0, 0, 0], ["O", "8c", 0.0899, 0.0899, 0.0899], ["O", "24g", 0.1588, 0.1588, 0.4902]], "relaxed_in": "r²SCAN", "starting_structure": "a calculated one from the Open Quantum Materials Database"}, "ground_state": {"method": "r²SCAN", "program": "dft", "energy_above_hull_meV_per_atom": 9, "magnetic_order": "none"}, "notes_on_the_results": {"notes": ["The bands have a gap of 4.62 eV, against a gap of 4.62 eV without spin–orbit coupling.", "Within 0.3 eV of their top, the valence bands have maxima at Γ (one valley).", "The remaining notes are on the crystal's structure and ground state.", "The crystal lies 9 meV per atom above another structure of this formula, in space group Aem2."]}, "run_times": {"this_property": ["r²SCAN+SOC single point with band energies, 3 runs (27 atoms, 3×3×3 k-mesh): from 22 s (bands at 8 k-points) to 45 s (bands at 28 k-points) on 16 vCPUs (AMD EPYC), summing to 90 s.", "BoltzTraP2, band interpolation and Boltzmann transport (27 atoms, 34 bands, 26 irreducible k-points): 7 s on 4 vCPUs (AMD EPYC).", "BoltzTraP2, band interpolation and search for valleys (27 atoms, 34 bands, 26 irreducible k-points): 2 s on 4 vCPUs (AMD EPYC).", "Together these used 25 vCPU-minutes."]}}